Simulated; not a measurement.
{"formula": "BaIBr", "space_group": "Pnma", "property": "refractive index and optical absorption", "method": {"name": "r²SCAN+rVV10 by independent particles, moved to HSE06's gap, without excitons, local fields, phonons or spin–orbit coupling", "program": "dft", "known_error": "In our tests on 54 crystals with direct gaps over 1.2 eV, it missed the refractive index measured below the gap by 3% on average, while Abbe numbers were about a quarter too high, and absorption near the edge was often only half the measured."}, "notes": ["If p, d or f levels of I form a band edge, spin–orbit coupling mixes them, which can brighten a weak or forbidden transition, though not one that parity forbids, and can shrink the spread between polarisations.", "The onsets rest on HSE06's gap, which is too narrow in such halides, and leave out excitons, which lower a real edge and so take back part of that error. In our tests on five, that gap lay from 1.5 eV under the measured edge of absorption to 0.3 above it.", "The remaining notes are on the crystal's structure and ground state.", "The gap of a halide in r²SCAN+rVV10 is typically 25 to 35% too narrow, by our tests.", "With spin–orbit coupling a gap in r²SCAN+rVV10 is usually too narrow, so it needn't be nearer the real one than the gap without."], "caution": "Some of these results are doubtful; see the notes after them.", "values": {"refractive_index_at_long_wavelengths": 1.98, "electronic_permittivity": 3.92, "refractive_index_at_589_nm": 2.03, "refractive_index_at_589_nm_by_polarisation": {"along a": 2.03, "along b": 2.04, "along c": 2.03}, "birefringence_at_long_wavelengths": 0.01, "birefringence_at_589_nm": 0.011, "abbe_number": 27, "onset_of_direct_absorption_at_1_per_μm_eV": 5.09, "onset_above_band_gap_eV": 0.65, "onset_of_direct_absorption_at_10_per_μm_eV": 5.66, "direct_absorption_at_589_nm_per_μm": 0, "efficiency_of_an_ideal_solar_cell_0.5_μm_thick_by_direct_absorption_percent": 0.0}, "structure": {"cell": {"a": 8.691, "b": 5.059, "c": 10.067}, "sites": [["Ba", "4c", 0.2298, 0.25, 0.1252], ["I", "4c", 0.4716, 0.25, 0.8303], ["Br", "4c", 0.3561, 0.25, 0.4341]], "relaxed_in": "r²SCAN+rVV10", "starting_structure": "a calculated one from the Materials Project"}, "ground_state": {"method": "r²SCAN+rVV10", "program": "dft", "energy_above_hull_meV_per_atom": 0, "magnetic_order": "none"}, "notes_on_the_results": {"notes": ["Every transition is moved up by 0.56 eV, which makes the least direct gap 4.44 eV, as in HSE06. That is also its band gap.", "The transition across r²SCAN+rVV10's least direct gap, at Γ, is forbidden or nearly so: its Kane energy 2|p|²/m is under 0.01 eV. The first transition at that point whose mean Kane energy is 1 eV or more lies 0.95 eV higher.", "Direct absorption that is under 1 per μm, but can still matter in a thick piece, begins at the least direct gap of 4.44 eV.", "Some polarisation reaches 1 per μm at 5.00 eV, and at 5.25 eV all of them do, a spread of 0.25 eV. By axis, it is first reached at 5.00 eV along a, 5.25 eV along b and 5.23 eV along c.", "Up to 11 eV, the mean ε₂, smoothed by 0.1 eV, has a peak of 9.3 at 6.6 eV.", "Spin–orbit coupling, which is left out, narrows the least direct gap by 0.29 eV, and may move the onsets by as much."]}, "run_times": {"this_property": ["HSE06 single point with band energies (12 atoms, 18 k-points, bands at 6 k-points): 25 s on 16 vCPUs (Intel Xeon).", "r²SCAN+rVV10 single point with independent-particle optics (12 atoms, 54 k-points, 163 bands, k·p interpolation between the k-points): 65 s on 4 vCPUs (Intel Xeon).", "r²SCAN+rVV10 single point with independent-particle optics (12 atoms, 54 k-points, 1 k-point for the optics, 55 empty bands): 32 s on 4 vCPUs (Intel Xeon).", "Together these used 13 vCPU-minutes."]}}